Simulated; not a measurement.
{"formula": "CaPd4Si2", "space_group": "P4_2/mnm", "property": "electron–phonon coupling and superconductivity", "method": {"name": "Harmonic phonons and their coupling to the electrons by linear response in r²SCAN, without spin–orbit coupling, and then the isotropic Eliashberg equations, with an assumed μ* of 0.13, the conventional value (arXiv:cond-mat/9604124), which we take at the phonons' root mean square energy", "program": "dft", "known_error": "In our tests on 39 superconductors it gave 0.3 to 5.5 times the measured transition temperature, and typically 1.3 times, on 20 its λ was typically 1.5 times the value inferred from experiment, and a few metals that hardly superconduct, or don't, got transitions of up to 12 K."}, "notes": ["The mesh of phonons stands for a supercell 11 Å wide. The electrons' smearing of 0.4 eV, with which the phonons were calculated, can hide a weak charge-density wave. For the sums over the Fermi surface, the phonons and their coupling were interpolated onto a much denser mesh.", "A transition temperature of zero means that none was found down to 0.1 K.", "Our own script gets the gap at 0 K, which is Δ and not 2Δ, from the isotropic transition by Mitrović's fit, the coherence length from that gap, and the penetration depth from λ and the plasma energy, as means over directions for a crystal without defects."], "caution": "Some of these results are doubtful; see the notes after them.", "values": {"electron_phonon_coupling_lambda": 0.39, "lambda_by_the_element_that_moves": {"Ca": 0.04, "Pd": 0.25, "Si": 0.09}, "three_lowest_branches_share_of_lambda_percent": 15, "most_strongly_coupled_share_of_the_zone_that_gives_half_of_lambda_percent": 47, "superconducting_temperature_K": 0.25, "superconducting_temperature_at_other_mu_star_K": {"0.10": 0.62, "0.16": 0}, "superconducting_temperature_anisotropic_K": 0.27, "superconducting_temperature_by_mcmillans_formula_K": 0.3, "superconducting_temperature_by_allen_and_dynes_formula_K": 0.3, "superconducting_gap_meV": 0.038, "london_penetration_depth_nm": 51, "coherence_length_nm": 2000, "sommerfeld_coefficient_with_phonon_enhancement_mJ_per_K2_per_mol_of_formula_units": 12, "states_of_both_spins_at_fermi_level_per_eV_per_atom": 0.52, "plasma_energy_eV": 4.6, "root_mean_square_fermi_speed_1e6_m_per_s": 0.5, "coupling_weighted_logarithmic_mean_phonon_energy_meV": 17, "coupling_weighted_root_mean_square_phonon_energy_meV": 23, "lambda_times_mean_square_phonon_energy_meV2": 200, "phonon_energy_below_which_half_of_lambda_lies_meV": 17, "highest_phonon_energy_meV": 43}, "structure": {"cell": {"a": 7.831, "c": 3.728}, "sites": [["Ca", "2a", 0, 0, 0], ["Pd", "8i", 0.1774, 0.5741, 0], ["Si", "4f", 0.2707, 0.2707, 0]], "relaxed_in": "r²SCAN", "starting_structure": "a calculated one from the Alexandria database"}, "ground_state": {"method": "r²SCAN", "program": "dft", "energy_above_hull_meV_per_atom": 21, "magnetic_order": "none"}, "notes_on_the_results": {"notes": ["The anisotropic transition temperature is from equations that let the gap vary over the Fermi surface, and follow the density of states away from the Fermi level. At a quarter of that temperature, the middle 90% of the states at the Fermi level have gaps of 0.032 to 0.049 meV, a spread of 42% of their mean. With a transition under 1 K, that spread is unsure, and isn't among the values.", "With an eighth of the points on the mesh for the Fermi surface, λ comes out 2% higher, and the transition within 0.1 K. The full mesh's density of states is within 3% of the converged one. The phonons' own mesh wasn't refined. At q = (0, 0, 0.5), q = (0.5, 0, 0), q = (0.5, 0, 0.5) and q = (0.5, 0.5, 0.5) in the reciprocal axes of the cell that is given, where a distortion would double the primitive cell, the phonons are merely interpolated, so an instability there could be missed."]}, "run_times": {"this_property": ["r²SCAN single point, 2 runs (14 atoms): 5 s (54 k-points) and 13 s (400 k-points) on 4 vCPUs.", "r²SCAN relaxation (14 atoms, 160 k-points, 5 steps): 26 s on 4 vCPUs (Intel Xeon 6975P-C).", "r²SCAN DFPT electron–phonon coupling with its ground state, Boltzmann resistivity and Eliashberg equations (14 atoms, 162 k-points, 6-point q-mesh, 3,072-point fine k- and q-mesh): 35 min on 60 vCPUs (AMD EPYC).", "Together these used 35 vCPU-hours."]}}